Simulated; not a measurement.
{"what": "the O 1s XPS line at a defect", "defect": "a vacancy of O", "passivant": "2 La in place of 2 Hf beside it", "place": "0.7 Å into the monoclinic HfO₂ from interface 1, monoclinic HfO₂(001) under amorphous SiO₂", "stack": "monoclinic HfO₂(001) on amorphous SiO₂", "series": ["XPS lines: the passivants of one O vacancy (at O191, a vacancy of O) in a stack of monoclinic HfO₂(001) on amorphous SiO₂, by the passivant"], "model": "The clean cell has 267 atoms and is 11.5 × 11.6 Å in the plane. It repeats 13 Å of monoclinic HfO₂ and 14 Å of amorphous SiO₂, with no vacuum. The periodic stack has 13 Å of monoclinic HfO₂(001), at its own lattice, and 14 Å of amorphous SiO₂, with two abrupt interfaces and no hydrogen. The glass was melted and quenched between the crystal's faces, with springs to keep the crystal whole, on the learned potential NEP89, and then annealed on the learned potential PET-MAD, while a restraint kept the layers from polarising along the normal. This one was chosen from 8 that r²SCAN relaxed, by their energies, gaps, built-in fields and odd coordinations. r²SCAN aged it by keeping whichever of 377 local disturbances lowered it, and relaxed its atoms and its period. It is one model of many possible local structures.", "method": "XPS binding energies by ΔSCF in VASP 6.6.1, with plane waves to 420 eV and PAW potentials, in the screened hybrid HSE06, the meta-GGA r²SCAN and the GGA PBEsol, each self-consistent. A binding energy is the total energy with one core electron taken from one atom, less the ground state's, with the atoms held. The valence electrons relax about the hole. The hole is spherical and has no spin, and the other core electrons are frozen, so there are no multiplets, spin–orbit splittings, satellites or widths. The structures were relaxed beforehand in our DFT code's HSE06. The runs have the one k-point (¼, ¼, ¼). The electron leaves the cell, and the hole's periodic images are removed by this study's own solution of Komsa and Pasquarello's model, with the layers' calculated optical permittivities. That leaves a lone hole at its nearest interface, with the thick layer on each side going on for ever, and with any layer of under 8.5 Å between them as it is. No layer has free carriers. The defect has the lowest form that a search found near its site, from starts that were built by rule or proposed by learned potentials. It's named as it was built, and its bonds show what it became. Only a few of the added and near atoms have a hole. Most near ones were picked for a bond to an added atom or for the largest change of their potential in our DFT code, so they aren't typical. Each charge has the spin that a search for lower electronic states found in our DFT code, and keeps it with the hole. Of the charges that stayed at the defect, those given are up to three that HSE06 has lowest as the Fermi level crosses the gap of monoclinic HfO₂, with the one at its top, and the neutral one of a bare O vacancy. None under −4 was tried, and those over +4 only for some impurities and added protons. The defect's own images are removed by that model too, with static permittivities, and its cell is lined up with the clean stack at the far atoms. The PAW files are Hf_sv_GW, La, O and Si_GW. VASP's warning from BRMIX comes once, as a charged cell's run starts from neutral atoms' densities, and is harmless there. Where mixing didn't settle, a run went on by direct minimisation, and any error from FEXCP is that first try's.", "known_errors": "Against measurements, this study's HSE06 values (r²SCAN's at metals) were off on average by 0.32 eV (28.4%) in 55 shifts of atoms at interfaces or defects (with the right sign in 50 of the 51 of 0.3 eV or more), 0.33 eV (12.1%) in 16 shifts between layers (with the right sign in 16 of the 16 of 0.3 eV or more) and 0.42 eV (42% of a typical shift of 1 eV) in 38 lines counted from another element's or from a metal's Fermi level. Our marks are 25% with nine right signs in ten for each of the first two groups, and 0.5 eV for the third. By those, the first misses. Without GeO₂'s values, whose miss led us to change Ge's PAW file, the first group was 0.29 eV (26.6%) off, and the first misses. 49 more measured values have no calculated one. A measured peak's assignment to a bonding is itself often inferred, and some were measured on another shell, as Ga's and Ge's 3d. Of the shifts in the first two groups, O's 12 were 0.50 eV (32.1%) off. As a test of the frozen core, HSE06's shifts between gas molecules were set against all-electron ΔSCF in PySCF: O 1s was, on average over 15 shifts, 0.02 eV (1%) off. In r²SCAN, a cell of twice the area moved six shifts in three clean stacks by up to 0.04 eV (4% of a shift of 1 eV), and a 4 × 4 mesh of k-points by up to 0.01. A shift between two layers includes this model's interface dipole. Its error can only be judged from the band offsets, which have the functional's own error too. In our DFT code's HSE06 its barrier for holes from monoclinic HfO₂ into amorphous SiO₂, as a mean over its interfaces, is 0.44 eV (43%) under the median of 2 laboratories' measurements. Over this study's defects the size checks average 0.02, 0.03 and 0.07 eV at charges 0, ±1 and ±2 (about 9, 3 and 6% of the initial-state changes), though far-reaching forms have none. At ±3 and ±4, where few have one, the correction for the defect's images averages 0.4 eV (25%). No higher charge has one, so those are the least sure. ", "notes": ["With the defect in charge +2, some of its carriers may lie in one of the stack's own traps, and not on the defect.", "With the defect in charge 0, 6 bonds beyond the defect's own atoms have formed or broken, so the changes include a rearrangement of the stack.", "With the defect in charge −1, 6 bonds beyond the defect's own atoms have formed or broken, so the changes include a rearrangement of the stack.", "With the defect in charge −2, 6 bonds beyond the defect's own atoms have formed or broken, so the changes include a rearrangement of the stack.", "An unpaired electron splits the lines of the atoms that it lies on, and the values are of the mean.", "No value is given where it wasn't run, as r²SCAN's hole had drawn electrons into an empty level. That is so in HSE06 for O124 in charge +2 and O255 in charge +2.", "No value is given where the hole pulls an empty level under the filled ones, and draws electrons into it, which sudden photoemission need not do. That is so in r²SCAN and PBEsol for O124 in charge +2 and O255 in charge +2.", "No hole was made on La, as in tests that pulled its empty 4f shell under the filled levels, and didn't converge."], "conventions": "A shift is positive where the binding energy is higher, and counts from a layer's mean line in the clean stack: O 1s from that of the monoclinic HfO₂. A mean line is that of the layer's regular inner atoms, with their mean initial state and the mean screening of up to three of them. A shift's initial-state part is that of the core's Kohn–Sham level in the ground state, and its final-state part is the rest, which comes from how the hole is screened. Each binding energy is calculated as a difference from the same line in a gas, and put on an absolute scale by the measured O 1s at 539.9 eV in H₂O (as given in Huang, J. Chem. Theory Comput., 20, 7990, 2024). A shift uses no measured value. The valence edge of monoclinic HfO₂ is its bulk's, at the layer's middle in the clean stack, in each functional's own bands, and a crystal's includes spin–orbit coupling. Its distance from this cell's last filled level is our DFT code's, with r²SCAN's for PBEsol. A measurement from the Fermi level is higher by that level's height over the edge. An IAO charge is an atom's charge in our DFT code's intrinsic atomic orbitals, in HSE06, without the hole. Atoms keep their numbers in the clean stack. A depth counts from the plane that divides two layers, which an interface's own atoms can lie on either side of. Interface 1 is monoclinic HfO₂(001) under amorphous SiO₂. Interface 2 is monoclinic HfO₂(001) over amorphous SiO₂. Added atoms follow the last. A change is an atom's binding energy with the defect, less its own in the clean stack. Places in Å count from the defect's centre, with z across the layers.", "mean_lines_of_the_clean_stack": [{"line": "O 1s", "layer": "monoclinic HfO₂", "inner_atoms": 50, "of_which_a_hole_counts_in_the_mean": 3, "shift_eV": "the zero", "O 1s binding energy from the valence edge of monoclinic HfO₂, eV": {"HSE06": 527.41, "r²SCAN": 528.12, "PBEsol": 528.53}, "standard_deviation_of_their_initial_state_shifts_in_PBEsol_eV": 0.21, "slope_of_the_layer's_initial_state_shifts_along_z_in_PBEsol_eV_per_nm": 0.04, "part of the line that is screening by the other layers, in the continuum model, eV": 0.05}, {"line": "O 1s", "layer": "amorphous SiO₂", "inner_atoms": 38, "of_which_a_hole_counts_in_the_mean": 3, "shift_eV": {"HSE06": 1.82, "r²SCAN": 1.88, "PBEsol": 1.8}, "O 1s binding energy from the valence edge of monoclinic HfO₂, eV": {"HSE06": 529.23, "r²SCAN": 530.0, "PBEsol": 530.33}, "standard_deviation_of_their_initial_state_shifts_in_PBEsol_eV": 0.17, "slope_of_the_layer's_initial_state_shifts_along_z_in_PBEsol_eV_per_nm": 0.07, "part of the line that is screening by the other layers, in the continuum model, eV": -0.1}], "the_same_atoms_in_the_clean_stack": [{"atom": "O124", "place": "1.9 Å into the monoclinic HfO₂ from interface 1", "bonds_angstrom": {"Hf49": 2.015, "Hf39": 2.123, "Hf45": 2.165}, "bond_angles_degrees": [103, 110, 141], "iao_charge": -0.77, "O 1s shift, eV": {"HSE06": -0.37, "r²SCAN": -0.36, "PBEsol": -0.33}, "parts_of_PBEsol's_shift_eV": {"initial_state": -0.37, "final_state": 0.04}}, {"atom": "O255", "place": "0.4 Å into the monoclinic HfO₂ from interface 1", "bonds_angstrom": {"Si157": 1.614, "Hf45": 2.111, "Hf50": 2.342}, "bond_angles_degrees": [97, 124, 138], "iao_charge": -0.87, "O 1s shift, eV": {"HSE06": 0.49, "r²SCAN": 0.51, "PBEsol": 0.47}, "parts_of_PBEsol's_shift_eV": {"initial_state": -0.19}}], "with_the_defect": [{"charge": "+2", "net_spin_moment_mu_B": 0, "place": "1.0 Å into the monoclinic HfO₂ from interface 1", "new_bonds_angstrom": {"O97–La268": 2.34, "O97–La269": 2.9, "O104–La268": 2.42, "O108–La269": 2.58, "O114–La269": 2.2, "O118–La268": 2.34, "O121–La268": 2.25, "O124–O255": 1.44, "O124–La269": 2.35, "O135–La268": 2.3, "O141–La269": 2.28, "O149–La268": 2.39, "O244–La269": 2.28}, "broken_bonds_angstrom": {"Hf47–O105": 2.95, "Hf50–O255": 2.94}, "atoms_with_a_hole": [{"atom": "O124", "which": "bonded to the added La", "place": "1.5 Å into the monoclinic HfO₂ from interface 1", "bonds_angstrom": {"O255": 1.44, "Hf45": 2.173, "La269": 2.353, "Hf39": 2.409}, "iao_charge": -0.37}, {"atom": "O255", "which": "4.1 Å from the defect's centre", "place": "0.5 Å into the monoclinic HfO₂ from interface 1", "bonds_angstrom": {"O124": 1.44, "Si157": 1.761, "Hf45": 2.224}, "bond_angles_degrees": [69, 120, 162]}], "near_atoms_angstrom": {"La269": [-1.56, -0.01], "La268": [1.62], "O97": [-0.2, 0.21, -2.1], "O244": [2.32, -0.26, 1.02], "O121": [1.45, 1.96, -0.99], "O149": [-2.38, 0.89, 1.21], "O242": [0.58, 0.3, 2.74], "O114": [2.18, -0.93, -1.55], "O146": [-1.53, -1.4, 2.18], "O124": [-1.18, -2.79, -0.57], "Si189": [2.03, 0.77, 2.22], "O118": [-2.6, 1.28, -1.56], "O248": [1.82, 2.29, 1.57], "Si161": [-2.48, -0.04, 2.51], "O135": [-0.45, 3.52, 0.99], "O141": [1.13, -3.55, 1.02], "O108": [1.21, -3.44, -1.71], "O255": [-1.47, -3.75, 0.47], "O104": [-0.97, 3.52, -1.76], "Si171": [1.06, 3.84, 1.53], "Si157": [-0.21, -4.24, 1.59]}}, {"charge": "0", "net_spin_moment_mu_B": 0, "place": "0.9 Å into the monoclinic HfO₂ from interface 1", "new_bonds_angstrom": {"Hf34–O121": 2.59, "Hf50–O98": 2.26, "O97–La268": 2.42, "O97–La269": 3.09, "O104–La268": 2.45, "O108–La269": 2.53, "O114–La269": 2.3, "O118–La268": 2.41, "O121–La268": 2.36, "O124–La269": 2.25, "O133–Si171": 1.6, "O135–La268": 2.28, "O141–La269": 2.38, "O146–La269": 3.08, "O149–La268": 2.42, "O244–La269": 2.38, "O248–La268": 2.58}, "broken_bonds_angstrom": {"Hf43–O133": 3.46, "Hf50–O133": 3.4, "Si171–O248": 3.04}, "atoms_with_a_hole": [{"atom": "O124", "which": "bonded to the added La", "place": "2.0 Å into the monoclinic HfO₂ from interface 1", "bonds_angstrom": {"Hf45": 2.048, "Hf39": 2.087, "La269": 2.246}, "bond_angles_degrees": [110, 113, 128], "iao_charge": -0.72, "parts_of_PBEsol's_shift_eV": {"final_state": 0.0}, "change_eV": {"HSE06": -0.06, "r²SCAN": -0.06, "PBEsol": -0.05}, "parts_of_PBEsol's_change_eV": {"initial_state": -0.01, "final_state": -0.04}}, {"atom": "O255", "which": "4.7 Å from the defect's centre", "place": "0.2 Å into the monoclinic HfO₂ from interface 1", "bonds_angstrom": {"Si157": 1.606, "Hf45": 2.256, "Hf50": 2.286}, "bond_angles_degrees": [101, 114, 145], "iao_charge": -0.89, "O 1s shift, eV": {"HSE06": 0.62, "r²SCAN": 0.64, "PBEsol": 0.57}, "parts_of_PBEsol's_shift_eV": {"initial_state": -0.09}, "change_eV": {"HSE06": 0.13, "r²SCAN": 0.13, "PBEsol": 0.09}, "parts_of_PBEsol's_change_eV": {"initial_state": 0.1, "final_state": -0.01}}], "near_atoms_angstrom": {"La269": [0.64, -1.76, 0.04], "La268": [1.89], "O97": [-0.16, 0.33, -2.09], "O248": [1.63, 1.54, 0.99], "O149": [-2.33, 0.95, 1.11], "O114": [2.14, -0.95, -1.51], "O242": [0.77, -0.14, 2.81], "O244": [2.54, -0.88, 1.17], "O146": [-1.51, -1.29, 2.2], "Si189": [2.11, 0.4, 2.06], "O124": [-1.17, -2.54, -1.04], "O121": [1.37, 2.61], "O118": [-2.55, 1.31, -1.58], "Si161": [-2.35, 0.13, 2.47], "O135": [-0.45, 3.92, 0.73], "O108": [1.32, -3.44, -1.73], "O141": [1.04, -3.93, 0.94], "O104": [-1.12, 3.7, -1.86], "O255": [-1.51, -4.35], "Si171": [0.78, 4.38, 1.66], "Si157": [-0.28, -4.4, 1.78]}, "PBEsol's initial-state changes of the near atoms' lines, with no hole, eV": {"O97 1s": 0.18, "O248 1s": -0.8, "O149 1s": 0.31, "O114 1s": -0.36, "O242 1s": 0.33, "O244 1s": -0.35, "O146 1s": 0.5, "Si189 2p": -0.37, "O124 1s": -0.01, "O121 1s": 0.01, "O118 1s": -0.27, "Si161 2p": 0.21, "O108 1s": 0.24, "O141 1s": -0.05, "O104 1s": 0.0, "O255 1s": 0.1, "Si171 2p": -0.58, "Si157 2p": -0.13}}, {"charge": "−1", "net_spin_moment_mu_B": 1, "hirshfeld_spins_in_dft's_HSE06": {"La268": 0.33}, "place": "0.9 Å into the monoclinic HfO₂ from interface 1", "new_bonds_angstrom": {"Hf34–O121": 2.68, "Hf50–O98": 2.3, "O97–La268": 2.47, "O104–La268": 2.59, "O108–La269": 2.61, "O114–La269": 2.35, "O118–La268": 2.44, "O121–La268": 2.38, "O124–La269": 2.29, "O133–Si171": 1.61, "O135–La268": 2.33, "O141–La269": 2.47, "O146–La269": 3.09, "O149–La268": 2.45, "O244–La269": 2.38, "O248–La268": 2.64}, "broken_bonds_angstrom": {"Hf43–O133": 3.49, "Hf50–O133": 3.37, "Si171–O248": 2.91}, "atoms_with_a_hole": [{"atom": "O124", "which": "bonded to the added La", "place": "2.0 Å into the monoclinic HfO₂ from interface 1", "bonds_angstrom": {"Hf45": 2.035, "Hf39": 2.047, "La269": 2.288}, "bond_angles_degrees": [111, 115, 126], "iao_charge": -0.72, "O 1s shift, eV": {"HSE06": -0.84, "r²SCAN": -0.82}, "parts_of_PBEsol's_shift_eV": {"initial_state": -0.69, "final_state": -0.05}, "change_eV": {"HSE06": -0.47, "r²SCAN": -0.46, "PBEsol": -0.41}, "parts_of_PBEsol's_change_eV": {"initial_state": -0.32, "final_state": -0.09}}, {"atom": "O255", "which": "4.6 Å from the defect's centre", "place": "0.2 Å into the monoclinic HfO₂ from interface 1", "bonds_angstrom": {"Si157": 1.608, "Hf45": 2.245, "Hf50": 2.312}, "bond_angles_degrees": [101, 113, 145], "iao_charge": -0.89, "O 1s shift, eV": {"HSE06": 0.31, "r²SCAN": 0.34, "PBEsol": 0.3}, "parts_of_PBEsol's_shift_eV": {"initial_state": -0.33}, "change_eV": {"HSE06": -0.18, "r²SCAN": -0.17, "PBEsol": -0.17}, "parts_of_PBEsol's_change_eV": {"initial_state": -0.14, "final_state": -0.03}}], "near_atoms_angstrom": {"La269": [0.62, -1.69, 0.03], "La268": [-0.57, 1.8, -0.26], "O97": [-0.18, 0.41, -2.27], "O248": [1.7, 1.71, 1.08], "O114": [2.15, -0.9, -1.56], "O149": [-2.43, 1.03, 1.15], "O244": [2.53, -0.78, 1.13], "O242": [0.79, -0.09, 2.84], "O146": [-1.52, -1.24, 2.22], "Si189": [2.11, 0.47, 2.06], "O124": [-1.18, -2.54, -1.09], "O121": [1.38, 2.56, -1.38], "O118": [-2.56, 1.32, -1.6], "Si161": [-2.36, 0.17, 2.48], "O135": [-0.44, 3.91], "O108": [-3.43, -1.79], "O141": [1.05, -3.95, 0.94], "O104": [-1.11, 3.74, -1.9], "O255": [-1.51, -4.33, 0.73], "Si157": [-4.39, 1.77], "Si171": [0.76, 4.4, 1.65]}, "PBEsol's initial-state changes of the near atoms' lines, with no hole, eV": {"O97 1s": -0.26, "O248 1s": -1.27, "O149 1s": -0.08, "O242 1s": 0.0, "O146 1s": 0.19, "Si189 2p": -0.72, "O124 1s": -0.32, "O121 1s": -0.31, "O118 1s": -0.53, "Si161 2p": -0.09, "O135 1s": -0.98, "O108 1s": -0.08, "O104 1s": -0.31, "O255 1s": -0.14, "Si171 2p": -0.85}}, {"charge": "−2", "net_spin_moment_mu_B": 0, "place": "1.0 Å into the monoclinic HfO₂ from interface 1", "new_bonds_angstrom": {"Hf34–O121": 2.24, "Hf50–O98": 2.28, "O97–La268": 2.47, "O97–La269": 2.82, "O104–La268": 2.51, "O108–La269": 2.6, "O114–La269": 2.25, "O118–La268": 2.5, "O121–La268": 2.42, "O124–La269": 2.27, "O133–Si171": 1.61, "O135–La268": 2.31, "O141–La269": 2.49, "O149–La268": 2.47, "O244–La269": 2.37, "O248–La268": 2.67}, "broken_bonds_angstrom": {"Hf43–O133": 3.44, "Hf50–O133": 3.37, "Si171–O248": 2.79}, "atoms_with_a_hole": [{"atom": "O124", "which": "bonded to the added La", "place": "2.0 Å into the monoclinic HfO₂ from interface 1", "bonds_angstrom": {"Hf45": 2.032, "Hf39": 2.071, "La269": 2.271}, "bond_angles_degrees": [110, 115, 130], "iao_charge": -0.72, "O 1s shift, eV": {"HSE06": -1.04, "r²SCAN": -1.03, "PBEsol": -0.96}, "parts_of_PBEsol's_shift_eV": {"initial_state": -0.93, "final_state": -0.03}, "change_eV": {"PBEsol": -0.62}, "parts_of_PBEsol's_change_eV": {"initial_state": -0.56, "final_state": -0.06}}, {"atom": "O255", "which": "4.7 Å from the defect's centre", "place": "0.2 Å into the monoclinic HfO₂ from interface 1", "bonds_angstrom": {"Si157": 1.607, "Hf45": 2.196, "Hf50": 2.343}, "bond_angles_degrees": [101, 113, 144], "iao_charge": -0.89, "O 1s shift, eV": {"HSE06": 0.08, "r²SCAN": 0.11, "PBEsol": 0.09}, "parts_of_PBEsol's_shift_eV": {"initial_state": -0.58}, "change_eV": {"HSE06": -0.41, "PBEsol": -0.38}, "parts_of_PBEsol's_change_eV": {"final_state": 0.01}}], "near_atoms_angstrom": {"La269": [0.57, -1.62, -0.08], "La268": [-0.5, 1.8, -0.22], "O97": [-0.23, 0.19, -2.07], "O149": [-2.36, 0.95, 1.17], "O244": [2.39, -0.82, 1.22], "O248": [1.69, 1.82, 1.31], "O114": [2.18, -1.13, -1.57], "O242": [0.03, 2.85], "Si189": [2.08, 0.47, 2.13], "O146": [-1.54, -1.25, 2.29], "O124": [-1.22, -2.63, -1.03], "Hf38": [1.66, 0.8, -2.54], "O118": [-2.55, 1.24, -1.53], "O121": [1.34, 2.81, -1.43], "Si161": [-2.41, 0.14, 2.54], "Hf48": [2.9, 2.47, -0.25], "O135": [-0.49, 3.87, 0.81], "O141": [0.97, -3.86, 0.93], "O108": [1.27, -3.49, -1.74], "O104": [-1.14, 3.64, -1.79], "O255": [-1.6, -4.36, 0.82], "Si157": [-0.33, -4.36, 1.79]}, "PBEsol's initial-state changes of the near atoms' lines, with no hole, eV": {"O97 1s": -0.16, "O149 1s": -0.18, "O244 1s": -0.98, "O248 1s": -1.74, "O114 1s": -0.8, "O242 1s": -0.33, "Si189 2p": -1.03, "O146 1s": -0.04, "O124 1s": -0.56, "Hf38 4f": -0.76, "O121 1s": -0.13, "Si161 2p": -0.25, "Hf48 4f": -0.84, "O135 1s": -1.15, "O141 1s": -0.72, "O108 1s": -0.37, "O104 1s": -0.41}}], "agreement_of_the_functionals_on_the_changes": {"margin": 0.1, "all methods": {"on_each_atom's_sign": {"agree": 4, "disagree": 0, "too_close_to_tell": 2}, "on_each_pair's_order": {"agree": 14, "disagree": 0, "too_close_to_tell": 1}}, "r²SCAN against HSE06": {"on_each_atom's_sign": {"agree": 5, "disagree": 0, "too_close_to_tell": 1}, "on_each_pair's_order": {"agree": 14, "disagree": 0, "too_close_to_tell": 1}, "mean_difference": 0.00667, "mean_absolute_difference_as_percent_of_the_mean_size": 2.1, "mean_absolute_difference_in_changes_between_atoms_as_percent_of_their_mean_size": 2.6}, "PBEsol against HSE06": {"on_each_atom's_sign": {"agree": 4, "disagree": 0, "too_close_to_tell": 2}, "on_each_pair's_order": {"agree": 14, "disagree": 0, "too_close_to_tell": 1}, "mean_difference": 0.02, "mean_absolute_difference_as_percent_of_the_mean_size": 10.4, "mean_absolute_difference_in_changes_between_atoms_as_percent_of_their_mean_size": 11.7}}, "median minutes for one hole on 32 CPUs, with each functional starting from the last one's orbitals": {"PBEsol": 9.7, "r²SCAN": 11.2, "HSE06": 46.4}, "run_times": ["single points of the ground state in VASP, in PBEsol, then r²SCAN, then HSE06, 5 runs (266 to 267 atoms): 4,254 to 7,463 s each on 32 vCPUs (AMD EPYC).", "single points with a core hole in VASP, in PBEsol, then r²SCAN, then HSE06, 14 runs (266 to 267 atoms): 3,332 to 9,002 s each on 32 vCPUs (AMD EPYC, Intel Xeon).", "single points with a core hole in VASP, in PBEsol, then r²SCAN, 2 runs (266 atoms): 4,312 to 6,032 s each on 32 vCPUs (AMD EPYC)."]}